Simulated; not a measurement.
{"material": "Os on AlN(10-10)", "family": "contacts to nitride semiconductors", "design": {"semiconductor": "AlN", "face": "(10-10)", "contact": "Os"}, "name": "Os on AlN(10-10)", "semiconductor": "AlN", "semiconductor_face": "(10-10)", "contact": "Os", "contact_structure": "hcp", "contact_space_group": "P6_3/mmc", "spin": "none, so any magnetic order is left out", "terminating_element": null, "segregated_element": null, "method": "Periodic cells of alternating semiconductor and contact, each with two interfaces and its own orientation of the contact, which takes the strain. The learned potential PET-MAD chose each cell's endings and arrangement. Our DFT code then relaxed all but the semiconductor's middle in r²SCAN (PAW, 480 eV). A barrier joins r²SCAN's Fermi level to the bulk's HSE06 band edges through the electrostatic potential in that middle, with spin–orbit coupling in the valence edge. It and the interface energy are means of the cell's two interfaces. The interface energy is against the bulk semiconductor and the strained contact, whose strain energy is the learned potential's, at the chemical potentials given, which are in the middle of any range that is left free, and against the pure element for any added atoms. That with no reservoir has each cell at the potentials that favour it least, of those that the two crystals allow. A relaxation has settled once its forces are under 0.12 eV/Å and the next step promises under 0.03 eV, or once they are under 0.35 eV/Å and two steps have gained under 0.03 eV.", "check_against_measurements": {"summary": "This method failed its comparison with measurements on such contacts. Against published electron barriers of 13 contacts on GaN and AlN, it was 1.16 eV off (root mean square), though studies of n-type and p-type layers differ by more than that among themselves. Within one study, the difference between two contacts was 1.00 eV off, which is worse than the 0.42 eV of predicting none. AlGaN₂, BN, most compounds and interface energies are unchecked. That comparison came before the search was made to favour stoichiometric faces, and a rerun of most of its cases was still worse than predicting none. The calculated gaps of GaN and AlN are 3.15 and 5.61 eV, against a measured 3.43 (Liu et al., MRS Proceedings) and 6.02 (Physical Review B 82, 075208, 2010). So these values are this method's, and aren't known to be a real contact's.", "properties": {}}, "notes": ["with one cell, the barrier is that of the arrangement found, and another search could give a different one", "every interface is clean and at 0 K; the search lets the outer 3 to 4 Å of each crystal mix, which for a reactive metal can take up most or all of the contact, as that may be only 11 Å thick", "the search is short and can miss the lowest arrangement, and the barriers have no image lowering or band bending", "the k-mesh is shifted to leave out the zone's centre, so states at a band's very edge aren't sampled; a negative barrier means that the Fermi level lies in the band, and its size is rough", "VASP supplied the band edges' small steps from the k-mesh to the true extrema, and the spin–orbit shift", "in choosing the cells, any more or less N than a stoichiometric face has was priced at whichever end of the semiconductor's range of chemical potentials favours it least"], "electron_barrier_eV": 2.98, "hole_barrier_eV": 2.62, "hse06_band_gap_eV": 5.61, "interface_energy_J_per_m2": 3.78, "interface_energy_with_no_reservoir_J_per_m2": 3.78, "values_are": "means over the cells", "cells_without_a_result": 0, "barrier_standard_error_eV": 0.27, "barrier_standard_error_is": "from the 0.27 eV by which such a contact's cells usually scatter", "chemical_potentials_against_the_elements_eV": {"Al": -1.63, "N": -1.63, "Os": 0.0}, "cells": [{"contact_face": "(10-10)", "contact_strains_percent": [3.4, -5.2], "area_angstrom2": 46.3, "formula": "Al54N54Os48", "electron_barrier_eV": 2.98, "hole_barrier_eV": 2.62, "interface_energy_J_per_m2": 3.78, "k_mesh": [6, 4, 1], "largest_force_eV_per_angstrom": 0.11, "relaxation_settled": true, "thickest_mixed_layer_angstrom": 0.0, "contact_atoms": 48, "contact_atoms_over_3.6_angstrom_from_the_semiconductors": 32, "structure_from_the_learned_potential": {"lattice_angstrom": [[0.0, 4.974, 0.0], [-9.318, 0.0, 0.0], [0.386, -0.611, 39.08]], "species": ["Os", "Os", "Os", "Os", "Os", "Os", "Os", "Os", "Os", "Os", "Os", "Os", "Os", "Os", "Os", "Os", "Al", "N", "Al", "N", "N", "Al", "Al", "N", "N", "Al", "Al", "N", "N", "Al", "Al", "N", "Al", "N", "N", "N", "Al", "Al", "N", "Al", "Al", "N", "Al", "N", "Al", "N", "Al", "N", "Al", "N", "Al", "N", "Al", "N", "Al", "N", "Al", "N", "Al", "N", "Al", "N", "Al", "N", "Al", "N", "Al", "N", "Al", "N", "Al", "N", "Al", "N", "Al", "N", "Al", "N", "Al", "N", "Al", "N", "Al", "N", "Al", "N", "Al", "N", "Al", "N", "Al", "N", "Al", "N", "Al", "N", "Al", "N", "Al", "N", "Al", "N", "Al", "Al", "N", "N", "Al", "N", "N", "Al", "Al", "N", "N", "Al", "Al", "N", "N", "Al", "Al", "N", "N", "Al", "N", "Al", "Os", "Os", "Os", "Os", "Os", "Os", "Os", "Os", "Os", "Os", "Os", "Os", "Os", "Os", "Os", "Os", "Os", "Os", "Os", "Os", "Os", "Os", "Os", "Os", "Os", "Os", "Os", "Os", "Os", "Os", "Os", "Os"], "cartesian_positions_angstrom": [[-0.408, 3.579, -16.364], [-2.759, 2.336, -16.366], [-5.089, 1.094, -16.347], [-7.407, 4.824, -16.344], [-2.761, 4.819, -15.59], [-0.415, 1.099, -15.574], [-5.091, 3.577, -15.523], [-7.412, 2.344, -15.486], [-1.589, 2.977, -14.061], [-3.92, 1.642, -14.017], [-8.568, 4.308, -14.006], [-6.251, 0.436, -13.921], [-1.604, 0.517, -13.322], [-3.799, 4.082, -13.222], [-8.723, 1.872, -13.141], [-6.148, 2.837, -13.122], [-6.189, 0.062, -11.246], [-9.251, 3.002, -11.264], [-9.272, 4.898, -11.248], [-3.169, 3.195, -11.184], [-6.228, 3.136, -11.128], [-3.131, 0.07, -11.025], [-1.551, 2.514, -10.435], [-7.748, 0.563, -10.317], [-1.507, 0.613, -10.326], [-7.767, 2.451, -10.297], [-4.663, 2.542, -10.296], [-4.699, 0.669, -10.26], [-1.551, 3.08, -8.591], [-7.76, 4.964, -8.503], [-1.538, 4.975, -8.505], [-7.766, 3.069, -8.519], [-4.677, 4.996, -8.474], [-4.666, 3.104, -8.502], [-3.096, 0.604, -7.633], [-9.315, 0.593, -7.627], [-3.096, 2.508, -7.637], [-0.01, 2.492, -7.636], [-6.225, 0.602, -7.604], [-6.216, 2.498, -7.605], [-6.214, 0.011, -5.812], [-6.213, 3.089, -5.823], [-3.103, 0.014, -5.824], [-3.102, 3.088, -5.842], [0.001, 0.011, -5.823], [-0.004, 3.085, -5.842], [-7.765, 2.501, -4.931], [-7.765, 0.602, -4.931], [-4.659, 2.501, -4.931], [-4.659, 0.602, -4.931], [-1.553, 2.501, -4.931], [-1.553, 0.602, -4.931], [-4.659, 0.014, -3.138], [-4.659, 3.089, -3.138], [-1.553, 0.014, -3.138], [-1.553, 3.089, -3.138], [-7.765, 0.014, -3.138], [-7.765, 3.089, -3.138], [-6.212, 2.501, -2.242], [-6.212, 0.602, -2.242], [-3.106, 2.501, -2.242], [-3.106, 0.602, -2.242], [0.0, 2.501, -2.242], [0.0, 0.602, -2.242], [-3.106, 0.014, -0.448], [-3.106, 3.089, -0.448], [0.0, 0.014, -0.448], [0.0, 3.089, -0.448], [-6.212, 0.014, -0.448], [-6.212, 3.089, -0.448], [-4.659, 2.501, 0.448], [-4.659, 0.602, 0.448], [-1.553, 2.501, 0.448], [-1.553, 0.602, 0.448], [-7.765, 2.501, 0.448], [-7.765, 0.602, 0.448], [-1.553, 0.014, 2.242], [-1.553, 3.089, 2.242], [-7.765, 0.014, 2.242], [-7.765, 3.089, 2.242], [-4.659, 0.014, 2.242], [-4.659, 3.089, 2.242], [-3.106, 2.501, 3.138], [-3.106, 0.602, 3.138], [0.0, 2.501, 3.138], [0.0, 0.602, 3.138], [-6.212, 2.501, 3.138], [-6.212, 0.602, 3.138], [0.0, 0.014, 4.931], [0.0, 3.089, 4.931], [-6.212, 0.014, 4.931], [-6.212, 3.089, 4.931], [-3.106, 0.014, 4.931], [-3.106, 3.089, 4.931], [-1.55, 2.502, 5.824], [-1.549, 0.603, 5.841], [-7.764, 2.499, 5.823], [-7.769, 0.599, 5.842], [-4.661, 2.499, 5.812], [-4.66, 0.604, 5.823], [-4.661, 4.987, 7.605], [-4.669, 3.091, 7.604], [-7.773, 4.982, 7.635], [-1.541, 4.997, 7.636], [-7.759, 3.082, 7.626], [-1.542, 3.093, 7.632], [-3.122, 2.513, 8.475], [-3.111, 0.621, 8.502], [-6.211, 0.586, 8.518], [-9.301, 2.492, 8.505], [-6.204, 2.48, 8.503], [-9.315, 0.597, 8.589], [-3.142, 3.16, 10.261], [-3.106, 0.061, 10.296], [-6.21, 4.943, 10.297], [-9.268, 3.105, 10.324], [-6.19, 3.053, 10.318], [-9.314, 5.006, 10.434], [-1.573, 2.561, 11.025], [-4.671, 0.653, 11.128], [-1.612, 0.714, 11.185], [-7.716, 2.417, 11.246], [-7.697, 0.52, 11.26], [-4.631, 2.553, 11.249], [-4.592, 0.357, 13.124], [-7.17, 4.375, 13.143], [-2.243, 1.602, 13.226], [-0.045, 3.011, 13.326], [-4.692, 2.928, 13.921], [-7.008, 1.833, 14.01], [-2.363, 4.137, 14.022], [-0.032, 0.499, 14.064], [-5.857, 4.84, 15.488], [-3.536, 1.1, 15.526], [-8.177, 3.595, 15.578], [-1.204, 2.342, 15.594], [-5.852, 2.346, 16.346], [-3.536, 3.59, 16.351], [-1.206, 4.834, 16.369], [-8.172, 1.102, 16.367], [-7.015, 4.214, 17.939], [-4.696, 0.481, 17.923], [-0.031, 2.972, 17.95], [-2.37, 1.724, 17.947], [-0.031, 0.485, 18.76], [-7.015, 1.727, 18.754], [-2.372, 4.212, 18.753], [-4.697, 2.968, 18.756], [-8.18, 3.593, 20.326], [-5.858, 4.836, 20.329], [-1.201, 2.349, 20.324], [-3.538, 1.102, 20.33], [-1.199, 4.836, 21.133], [-8.182, 1.107, 21.141], [-3.536, 3.589, 21.137], [-5.861, 2.348, 21.16]]}, "structure_relaxed_in_r2scan": {"lattice_angstrom": [[0.0, 4.974, 0.0], [-9.318, 0.0, 0.0], [0.386, -0.614, 39.097]], "species": ["Os", "Os", "Os", "Os", "Os", "Os", "Os", "Os", "Os", "Os", "Os", "Os", "Os", "Os", "Os", "Os", "Al", "N", "Al", "N", "N", "Al", "Al", "N", "N", "Al", "Al", "N", "N", "Al", "Al", "N", "Al", "N", "N", "N", "Al", "Al", "N", "Al", "Al", "N", "Al", "N", "Al", "N", "Al", "N", "Al", "N", "Al", "N", "Al", "N", "Al", "N", "Al", "N", "Al", "N", "Al", "N", "Al", "N", "Al", "N", "Al", "N", "Al", "N", "Al", "N", "Al", "N", "Al", "N", "Al", "N", "Al", "N", "Al", "N", "Al", "N", "Al", "N", "Al", "N", "Al", "N", "Al", "N", "Al", "N", "Al", "N", "Al", "N", "Al", "N", "Al", "N", "Al", "Al", "N", "N", "Al", "N", "N", "Al", "Al", "N", "N", "Al", "Al", "N", "N", "Al", "Al", "N", "N", "Al", "N", "Al", "Os", "Os", "Os", "Os", "Os", "Os", "Os", "Os", "Os", "Os", "Os", "Os", "Os", "Os", "Os", "Os", "Os", "Os", "Os", "Os", "Os", "Os", "Os", "Os", "Os", "Os", "Os", "Os", "Os", "Os", "Os", "Os"], "cartesian_positions_angstrom": [[-0.42, 3.584, -16.355], [-2.76, 2.332, -16.359], [-5.085, 1.084, -16.346], [-7.41, 4.818, -16.341], [-2.772, 4.82, -15.578], [-0.421, 1.103, -15.572], [-5.098, 3.571, -15.509], [-7.422, 2.345, -15.487], [-1.594, 2.966, -14.053], [-3.935, 1.651, -14.028], [-8.56, 4.302, -14.029], [-6.259, 0.458, -13.941], [-1.604, 0.496, -13.34], [-3.783, 4.079, -13.232], [-8.752, 1.873, -13.161], [-6.189, 2.872, -13.152], [-6.178, 0.059, -11.259], [-9.252, 3.01, -11.257], [-9.266, 4.918, -11.258], [-3.164, 3.206, -11.178], [-6.226, 3.126, -11.137], [-3.128, 0.085, -11.041], [-1.548, 2.523, -10.433], [-7.737, 0.569, -10.312], [-1.508, 0.624, -10.319], [-7.765, 2.456, -10.303], [-4.659, 2.548, -10.299], [-4.694, 0.675, -10.25], [-1.548, 3.086, -8.581], [-7.754, 4.967, -8.515], [-1.538, 4.982, -8.516], [-7.763, 3.072, -8.517], [-4.676, 5.001, -8.48], [-4.665, 3.109, -8.498], [-3.094, 0.608, -7.629], [-9.312, 0.594, -7.628], [-3.094, 2.511, -7.64], [-0.007, 2.494, -7.64], [-6.223, 0.604, -7.6], [-6.215, 2.499, -7.609], [-6.214, 0.012, -5.815], [-6.213, 3.09, -5.822], [-3.103, 0.016, -5.828], [-3.102, 3.09, -5.839], [0.001, 0.012, -5.828], [-0.003, 3.085, -5.841], [-7.765, 2.501, -4.931], [-7.765, 0.602, -4.931], [-4.659, 2.501, -4.931], [-4.659, 0.602, -4.931], [-1.553, 2.501, -4.931], [-1.553, 0.602, -4.931], [-4.659, 0.014, -3.138], [-4.659, 3.089, -3.138], [-1.553, 0.014, -3.138], [-1.553, 3.089, -3.138], [-7.765, 0.014, -3.138], [-7.765, 3.089, -3.138], [-6.212, 2.501, -2.242], [-6.212, 0.602, -2.242], [-3.106, 2.501, -2.242], [-3.106, 0.602, -2.242], [0.0, 2.501, -2.242], [0.0, 0.602, -2.242], [-3.106, 0.014, -0.448], [-3.106, 3.089, -0.448], [0.0, 0.014, -0.448], [0.0, 3.089, -0.448], [-6.212, 0.014, -0.448], [-6.212, 3.089, -0.448], [-4.659, 2.501, 0.448], [-4.659, 0.602, 0.448], [-1.553, 2.501, 0.448], [-1.553, 0.602, 0.448], [-7.765, 2.501, 0.448], [-7.765, 0.602, 0.448], [-1.553, 0.014, 2.242], [-1.553, 3.089, 2.242], [-7.765, 0.014, 2.242], [-7.765, 3.089, 2.242], [-4.659, 0.014, 2.242], [-4.659, 3.089, 2.242], [-3.106, 2.501, 3.138], [-3.106, 0.602, 3.138], [0.0, 2.501, 3.138], [0.0, 0.602, 3.138], [-6.212, 2.501, 3.138], [-6.212, 0.602, 3.138], [0.0, 0.014, 4.931], [0.0, 3.089, 4.931], [-6.212, 0.014, 4.931], [-6.212, 3.089, 4.931], [-3.106, 0.014, 4.931], [-3.106, 3.089, 4.931], [-1.55, 2.504, 5.828], [-1.549, 0.604, 5.838], [-7.764, 2.499, 5.828], [-7.768, 0.599, 5.841], [-4.661, 2.499, 5.815], [-4.66, 0.604, 5.821], [-4.661, 4.988, 7.609], [-4.668, 3.092, 7.6], [-7.771, 4.983, 7.64], [-1.54, 5.0, 7.639], [-7.757, 3.083, 7.628], [-1.54, 3.097, 7.629], [-3.121, 2.517, 8.48], [-3.111, 0.625, 8.498], [-6.209, 0.588, 8.517], [-9.301, 2.497, 8.516], [-6.2, 2.483, 8.516], [-9.312, 0.602, 8.58], [-3.139, 3.166, 10.249], [-3.103, 0.065, 10.299], [-6.21, 4.947, 10.304], [-9.27, 3.116, 10.318], [-6.181, 3.06, 10.312], [-9.31, 5.015, 10.433], [-1.572, 2.577, 11.039], [-4.669, 0.644, 11.137], [-1.609, 0.725, 11.178], [-7.71, 2.437, 11.258], [-7.696, 0.529, 11.256], [-4.622, 2.55, 11.26], [-4.626, 0.379, 13.15], [-7.2, 4.373, 13.162], [-2.234, 1.605, 13.231], [-0.051, 2.99, 13.338], [-4.714, 2.945, 13.939], [-7.009, 1.825, 14.033], [-2.382, 4.145, 14.025], [-0.046, 0.485, 14.05], [-5.872, 4.837, 15.488], [-3.549, 1.092, 15.508], [-8.187, 3.6, 15.572], [-1.219, 2.34, 15.575], [-5.858, 2.335, 16.345], [-3.536, 3.577, 16.342], [-1.209, 4.827, 16.355], [-8.188, 1.108, 16.359], [-7.022, 4.208, 17.957], [-4.7, 0.479, 17.933], [-0.036, 2.965, 17.964], [-2.367, 1.714, 17.959], [-0.04, 0.482, 18.791], [-7.024, 1.723, 18.778], [-2.38, 4.207, 18.776], [-4.703, 2.964, 18.78], [-8.19, 3.586, 20.318], [-5.864, 4.832, 20.318], [-1.209, 2.345, 20.31], [-3.545, 1.099, 20.318], [-1.2, 4.829, 21.131], [-8.188, 1.098, 21.14], [-3.536, 3.582, 21.136], [-5.864, 2.344, 21.166]]}}], "run_times": ["structure search with the learned potential PET-MAD (156 atoms): 813 s on 16 vCPUs (AMD EPYC).", "r²SCAN relaxation in our DFT code (156 atoms): 245 s on 16 vCPUs (AMD EPYC).", "r²SCAN single point in our DFT code (156 atoms): 626 s on 16 vCPUs (AMD EPYC)."]}